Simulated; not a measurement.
{"formula": "YNbO4", "space_group": "C2/c", "property": "electronic permittivity and Born charges", "method": {"name": "HSE06 perturbation theory, with the ions held, on the structure from r²SCAN", "program": "dft", "known_error": "In our tests of HSE06 on 19 crystals without moments, the electronic permittivity was typically 2% from the measured one, and at worst 35% too low."}, "notes": ["The indices and the reflectance, at normal incidence, hold well below the gap and above the vibrations, and the polarisability is by Clausius and Mossotti's relation. A single permittivity is a mean over directions, and the single index and the reflectance follow from the mean electronic permittivity. The principal indices are listed lowest first, and the birefringence is their spread.", "Tensors have x along a and y in the plane of a and b, and a Born tensor is that of the atom at its site's listed position, with a row for each direction of the field. An element's sites are numbered in the structure's order.", "The structure's stability wasn't tested in HSE06.", "The remaining notes are on the crystal's structure and ground state.", "In a wide-gap oxide of Ti, V, Nb, Ta, Mo or W, the gap in r²SCAN is typically 0 to 15% below the measured edge of absorption, by our tests."], "structure": {"cell": {"a": 7.084, "b": 10.985, "c": 5.093, "beta": 131.81}, "sites": [["Y", "4e", 0, 0.1285, 0.25], ["Nb", "4e", 0, 0.6081, 0.25], ["O", "8f", 0.1604, 0.2896, 0.6617], ["O", "8f", 0.2469, 0.4675, 0.2017]], "relaxed_in": "r²SCAN", "starting_structure": "a measured one from the Crystallography Open Database"}, "values": {"electronic_permittivity": 4.19, "refractive_index": 2.05, "principal_refractive_indices": [2.009, 2.021, 2.109], "birefringence": 0.1, "reflectance_below_the_gap": 0.118, "electronic_polarisability_Å3_per_formula_unit": 9.09, "electronic_permittivity_tensor": [[4.29, 0, -0.18], [0, 4.04, 0], [-0.18, 0, 4.24]], "born_charges_e": [{"site": "Y", "mean": 4.22, "tensor": [[4.44, 0, -0.09], [0, 3.89, 0], [0.37, 0, 4.32]]}, {"site": "Nb", "mean": 5.51, "tensor": [[5.69, 0, -0.53], [0, 5.31, 0], [-1.04, 0, 5.52]]}, {"site": "O1", "mean": -2.42, "tensor": [[-3.29, 1.0, 0.35], [0.98, -2.47, -0.5], [0.4, -0.39, -1.51]]}, {"site": "O2", "mean": -2.44, "tensor": [[-1.78, 0.11, -0.04], [-0.02, -2.14, -0.68], [-0.06, -0.7, -3.41]]}]}, "ground_state": {"method": "r²SCAN", "program": "dft", "energy_above_hull_meV_per_atom": 0, "magnetic_order": "none"}, "run_times": {"this_property": ["HSE06 single point (12 atoms, 16 k-points): 21 s on 16 vCPUs (AMD EPYC).", "HSE06 DFPT permittivity and Born charges with their ground state (12 atoms, 16 k-points): 2.1 min on 16 vCPUs (AMD EPYC).", "Together these used 40 vCPU-minutes."]}}